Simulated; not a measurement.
{"formula": "Ag3SF6", "space_group": "Cmc2_1", "property": "lattice thermal conductivity", "of": {"temperature_K": 300}, "method": {"name": "the phonons' Boltzmann equation by relaxation times, with three-phonon and isotope scattering but none by electrons, and wave-like tunnelling between branches, on forces from r²SCAN+rVV10", "program": "The DFT code and phono3py 4.13, with our own scripts for the force constants", "known_error": "In our tests near 300 K, some in PBEsol, crystals that were too anharmonic for this method or had imaginary modes came out at 0.3 to 4 times the measured value."}, "notes": ["The crystal is taken as perfectly ordered, and any mixing of its elements on one kind of site, as in a solid solution, would usually lower the conductivity, and greatly if their masses differ widely.", "An element's sites are numbered in the order in which the structure lists them.", "The supercells' electrons are smeared by 0.2 eV, which weakens any anomaly that comes from the Fermi surface.", "Wavevectors q are in the reciprocal axes of the conventional cell. After ≡ comes the shortest equivalent one.", "The remaining notes are on the crystal's structure and ground state.", "r²SCAN+rVV10 puts Cu's and Ag's filled d levels too high, so such a compound's gap is typically 1 to 2 eV too narrow, and can close."], "caution": "Some of these results are doubtful; see the notes after them.", "values": {"conductivity_W_per_m_K": null}, "structure": {"cell": {"a": 8.287, "b": 16.751, "c": 4.164}, "sites": [["Ag", "4a", 0, 0.0611, 0], ["Ag", "8b", 0.2245, 0.0601, 0.4992], ["S", "4a", 0, 0.3066, 0.6882], ["F", "4a", 0, 0.2176, 0.5127], ["F", "4a", 0, 0.4003, 0.9349], ["F", "8b", 0.1384, 0.2782, 0.9155], ["F", "8b", 0.2466, 0.3752, 0.488]], "relaxed_in": "r²SCAN+rVV10", "starting_structure": "a calculated one from the Alexandria database"}, "ground_state": {"method": "r²SCAN+rVV10", "program": "dft", "energy_above_hull_meV_per_atom": 135, "magnetic_order": "none"}, "notes_on_the_results": {"notes": ["The conductivity isn't settled, since the fitted force constants give imaginary phonons, among them one of 6i cm⁻¹ at the zone-boundary point q = (1, 0, 0) ≡ (0, 1, 0) (in the Brillouin zone of Cmc2_1), with 83% of its kinetic energy on Ag (76% on Ag2) and 17% on F, which may be the fit's error or a real instability.", "With the imaginary modes simply left out, phono3py gives 0.52 W/(m K) at 300 K, as a mean over directions, with principal values from 0.38 to 0.60. That is by relaxation times and tunnelling, and without four-phonon scattering. It may be far off, and counts as no value. In our test in DFT, five real crystals with modes of up to 110i cm⁻¹ came out at 0.3 to 1.9 times their measured conductivities.", "In r²SCAN+rVV10 the crystal has no gap, or one of under 0.1 eV. Heat that electrons carry, which is most of a good metal's, is left out, and so is their scattering of phonons. In our test, InAs, InSb and black phosphorus, whose calculated gaps are under 0.1 eV, came within 13% of their measured conductivities. Cu, TiC and θ-TaN came within 15% of the lattice's part in published calculations that have that scattering, but W was 4 times as high. Al was about 2 to 3.5 times as high as published even without it. TiN, HfN, TaC and NbC, which were checked for their high values, were 4 to 9 times as high as published lattice parts.", "Its harmonic spectrum, by frozen waves, leaves it unsettled whether any mode is imaginary. The lowest came out at 40i cm⁻¹ at q = (0, 2/3, 0)."]}, "run_times": {"this_property": ["Drawing of randomly displaced supercells: 2 s on 4 vCPUs (Intel Xeon).", "r²SCAN+rVV10 single point, 74 runs: from 19 s (60 atoms, 3×3×3 k-mesh) to 3.4 min (100 atoms, 40 k-points) on 16 vCPUs, summing to 93 min.", "phono3py, harmonic phonons, after a fit of force constants to given forces (20 atoms, 330 q-points): 1.7 min on 16 vCPUs (AMD EPYC).", "phono3py, phonon Boltzmann transport by relaxation times with three-phonon scattering, after a fit of force constants to given forces (20 atoms, 330 q-points): 3.2 min on 16 vCPUs (AMD EPYC).", "Together these used 26 vCPU-hours."]}}